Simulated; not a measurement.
{"formula": "Mg2Ge", "space_group": "Fm-3m", "property": "point defect", "of": {"defect": "interstitial Ge"}, "method": {"name": "r²SCAN supercell at one k-point, searched from several starting structures in PBEsol, corrected for its size, and set against HSE06's band edges", "program": "VASP 6.6.1, with our DFT code for the band edges and the permittivity, and pydefect 0.10.1 for the correction", "known_error": "This sort of defect wasn't checked systematically, but donors' levels deeper than 0.1 eV were 0.4 eV from measured ones on average, and anion vacancies' 0.6 eV; formation energies were 0.5 eV off for Schottky and Frenkel pairs, nearly all in halides, and a like calculation of neutral oxygen vacancies was 0.8 eV off."}, "notes": ["Aligned by the mean electrostatic potential, HSE06's valence-band top lies 0.14 eV below r²SCAN's, and its conduction-band bottom 0.05 eV below r²SCAN's, whose gap is 0.42 eV with the supercell's settings. Unless it is said below, a deep level stays put while those edges move, so its depth changes by that edge's shift.", "Only the nearest neighbours are listed, so longer bonds may be left out."], "caution": "Some of these results are doubtful; see the notes after them.", "structure": {"cell": {"a": 6.367}, "sites": [["Mg", "8c", 0.25, 0.25, 0.25], ["Ge", "4a", 0, 0, 0]], "relaxed_in": "r²SCAN", "starting_structure": "a measured one from the Crystallography Open Database"}, "values": {"host_band_gap_eV": 0.51, "stable_charges": [2, 1, 0], "further_charges_may_be_stable": true, "transition_levels": [{"charges": "+2/+1", "above_valence_band_eV": 0.47, "below_conduction_band_eV": 0.04, "kind": "shallow donor"}, {"charges": "+1/0", "above_valence_band_eV": 0.5, "below_conduction_band_eV": 0.01, "kind": "shallow donor"}], "formation_energy_with_fermi_level_at_valence_band_top_eV": {"+2": 1.48, "+1": 1.96, "0": 2.46}, "formation_energy_with_fermi_level_in_mid_gap_eV": 1.99, "growth_for_these_energies": {"favours_the_defect": "most", "chemical_potentials_from_elements_at_0_K_eV": {"Ge": 0.0}, "in_equilibrium_with": ["elemental Ge"]}, "opposite_growth": {"chemical_potentials_from_elements_at_0_K_eV": {"Ge": -1.05}, "in_equilibrium_with": ["elemental Mg"], "adds_to_formation_energy_eV": 1.06}}, "ground_state": {"method": "r²SCAN", "program": "our DFT code", "energy_above_hull_meV_per_atom": 0, "magnetic_order": "none"}, "notes_on_the_results": {"notes": ["Charges from +4 to 0 were calculated, in a supercell of 48 atoms whose images lie 11.0 Å apart. There, at one mean-value k-point, away from Γ, VASP relaxed 16 defect structures with PBEsol, and then, with r²SCAN, the best at each charge that the defect held. A relaxation stops, often at its first step in the second functional, once it is predicted to gain under 4 meV more in the first or 8 meV in the second, and that gain is counted. One that runs out of steps may have up to 50 meV left. The size correction (after Kumagai and Oba) uses a static permittivity of 19.6.", "The level (+2/+1) is shallow: no deeper state of its electron was found by a search that began in PBEsol, and a hydrogen-like model with a calculated band mass of 0.26 free-electron masses binds it by roughly 0.037 eV. The level (+1/0) is shallow: no deeper state of its electron was found by a search that began in PBEsol, and a hydrogen-like model with a calculated band mass of 0.26 free-electron masses binds it by under 0.01 eV.", "At a charge of +2, it has 8 Mg at 2.86 Å and 6 Ge at 3.15 to 3.20 Å.", "At a charge of 0 it or the atoms near it can rearrange, but the best such structure that was found misses being stable by 0.17 eV where it comes nearest: it has 6 Mg at 2.58 to 3.03 Å and 2 Ge at 2.64 to 3.02 Å.", "No run was made at a negative charge, since the search stops where PBEsol shows no level of the defect's own for more electrons, so such a state isn't ruled out.", "The remaining notes are on the crystal's structure and ground state.", "In r²SCAN, a gap as narrow as this crystal's is often half the real one, or less."]}, "run_times": {"this_property": ["Our DFT code, r²SCAN single point (3 atoms, 5×5×5 k-mesh): 3 s on 4 vCPUs (Intel Xeon).", "Our DFT code, HSE06 single point with band energies (3 atoms, 6×6×6 k-mesh, bands at 1 k-point): 9 s on 16 vCPUs (Intel Xeon).", "Our DFT code, r²SCAN single point with band energies (3 atoms, 7×7×7 k-mesh, bands at 4 k-points): 4 s on 4 vCPUs (Intel Xeon).", "Our DFT code, r²SCAN DFPT Γ-point phonons, permittivity and Born charges with their ground state (3 atoms, 6×6×6 k-mesh, 9×9×9 k-mesh for the density and further k-points of its own for the field's response): 27 s on 4 vCPUs (Intel Xeon).", "pydefect, finite-size charge corrections, 14 runs: 1 to 3 s each on 4 vCPUs (AMD EPYC), summing to 32 s.", "Its runs, timed or not, include those on the perfect crystal, and any on an element, but not those behind its hull of competing phases."]}}